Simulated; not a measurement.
{"formula": "Y", "space_group": "P6_3/mmc", "property": "sound speeds, the Debye temperature, and rough estimates of the thermal conductivity", "method": {"name": "Christoffel's equation for sound, starting from the crystal as relaxed in optB86b-vdW", "program": "VASP 6.6.1", "run_in": "optB86b-vdW", "by_quantity": ["Debye temperature, longitudinal speed of sound, transverse speed of sound: optB86b-vdW, from the elastic constants"], "in_general": "The elastic constants, from strained cells in the ground state's own method, give the speeds and the Debye temperature. Cahill's model gives the conductivity of a glass, and Slack's formula a rough one for the crystal, with no scattering calculated and the anharmonicity guessed from Poisson's ratio. In our test on 51 measured crystals, with r²SCAN's elastic constants, Slack's was typically off by a factor of 2.6, either way. The ground state's own program gives the stresses. Our own scripts fit the elastic constants to them, and apply the published formulas.", "as_run": ["These runs relaxed the crystal again, and strained it, with the PAW file Y_sv."]}, "structure": {"cell": {"a": 3.616, "c": 5.609}, "sites": [["Y", "2c", "1/3", "2/3", 0.25]], "relaxed_in": "optB86b-vdW", "starting_structure": "a measured one from the Crystallography Open Database"}, "values": {"longitudinal_sound_speed_of_a_polycrystal_in_km/s": 4.08, "shear_sound_speed_of_a_polycrystal_in_km/s": 2.38, "Debye_mean_of_the_sound_speeds_in_km/s": 2.64, "highest_sound_speed_in_any_direction_in_km/s": 4.26, "lowest_sound_speed_in_any_direction_in_km/s": 2.34, "acoustic_impedance_of_a_polycrystal_in_MRayl": 19.0, "Debye_temperature_from_the_elastic_constants_in_K": 248, "least_lattice_thermal_conductivity_at_300_K_by_Cahill's_model_in_W/(m_K)": 0.47, "lattice_thermal_conductivity_at_300_K_by_Slack's_formula_in_W/(m_K)": null}, "notes_on_the_results": {"notes": ["Sound, from the elastic constants by VASP's optB86b-vdW: in a polycrystal 4.08 km/s lengthwise and 2.38 in shear, from a bulk modulus of 42.4 GPa, a shear modulus of 26.4 GPa and a density of 4.66 g/cm³. Its acoustic impedance is 19.0 MRayl.", "The three waves' speeds in km/s are 4.05, 2.36 and 2.34 along a; 4.26, 2.34 and 2.34 along c. Over all directions they range from 2.34 to 4.26.", "Debye temperature: 248 K, from a mean speed of 2.64 km/s, which is over the single crystal's directions and weights the slowest waves most.", "Cahill's model gives 0.47 W/(m K) at 300 K for the conductivity that its lattice would have as a glass, which is roughly the least that it could have.", "In optB86b-vdW it is a metal, whose electrons carry and scatter heat, so Slack's estimate is left out.", "These runs relaxed the crystal again, and strained it, with the PAW file Y_sv. The structure given here is from a relaxation with Y_sv_GW, and its volume is 0.3% larger than theirs."]}, "run_times": {"this_calculation": ["VASP, optB86b-vdW single point for the elastic constants, 7 runs (light settings): from 14 s (2 atoms, 756 k-points) to 92 s (4 atoms, 378 k-points, spin-polarised) on 16 vCPUs (AMD EPYC), summing to 4.7 min.", "VASP, optB86b-vdW relaxation for the elastic constants, 2 runs (2 atoms, 4 steps): 74 s (847 k-points) and 1.7 min (2,250 k-points) on 16 vCPUs (AMD EPYC).", "The learned potential PET-OMat, finite-difference Hessian to precondition DFT's relaxation for the elastic constants, 5 runs (2 atoms): 2 to 22 s each on 4 vCPUs (AMD EPYC), summing to 58 s.", "VASP, optB86b-vdW relaxation in a fixed cell for the elastic constants, 4 runs (2 atoms, 7,935 k-points): from 1.8 min (1 step) to 18 min (3 steps) on 16 vCPUs (AMD EPYC), summing to 30 min.", "Together these used 10 vCPU-hours."]}}